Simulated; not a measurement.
{"formula": "Zr2TiN", "space_group": "Immm", "property": "surface energy and work function", "of": {"face": "(0 0 1)", "termination": "Zr, with TiN at 1.52 Å beneath it as cut"}, "method": {"name": "r²SCAN on a slab", "program": "dft", "known_error": "In our r²SCAN tests, work functions were 0.2 eV too low on average and up to 0.7 (37 faces of 16 crystals), and five elements' mean surface energies within 21% of measurement; compounds' are untested."}, "notes": ["The surface stress is rough: in our test on one face of a metal, it went from 0.8 to 1.9 N/m with the mesh and the thickness.", "The cut breaks 29.4 Zr–Zr (3.27 Å) and 14.7 Zr–Ti (3.46 Å) bonds per nm², for the two new faces together.", "The slab is bare and stoichiometric. A learned potential (PET-OMat) chose its cut and starting positions, from which r²SCAN relaxed it. A reconstruction may have been missed, and no other thickness was tried."], "structure": {"cell": {"a": 3.326, "b": 4.084, "c": 9.965}, "sites": [["Zr", "4i", 0, 0, 0.3471], ["Ti", "2a", 0, 0, 0], ["N", "2d", 0.5, 0, 0.5]], "relaxed_in": "r²SCAN", "starting_structure": "a calculated one from the Alexandria database", "slab": {"atoms": 12, "thickness_A": 14.9, "surface_cell": {"a": 3.33, "b": 4.08, "gamma": 90.0}}}, "values": {"surface_energy_J_per_m2": 1.87, "work_function_eV": 3.21, "tensile_surface_stress_averaged_over_directions_N_per_m": 1.9, "outer_atoms_move_out_from_slab_middle_A": {"Zr": -0.08}}, "ground_state": {"method": "r²SCAN", "program": "dft", "energy_above_hull_meV_per_atom": 31, "magnetic_order": "none"}, "run_times": {"this_property": ["The learned potential PET-OMat, first guess at the structure, which DFT may not use (4 atoms): 8 s on 4 vCPUs (Intel Xeon).", "The learned potential PET-OMat, screening and relaxations of candidate slabs, 4 runs (at most 112 atoms): from 28 s (1 face) to 91 s (14 faces) on 16 vCPUs, summing to 3.1 min.", "r²SCAN relaxation in a fixed cell, 2 runs (cell with vacuum, 5 steps): 39 s (12 atoms, 99 k-points) and 73 s (20 atoms, 81 k-points) on 4 vCPUs (Intel Xeon).", "r²SCAN relaxation in a fixed cell (32 atoms, 44 k-points, cell with vacuum, 8 steps): 5 s on one H100 GPU.", "r²SCAN single point, 5 runs: from 37 s (4 atoms, 3,332 k-points) to 1.9 min (32 atoms, 102 k-points, cell with vacuum) on 4 vCPUs (Intel Xeon), summing to 5.3 min.", "r²SCAN single point (20 atoms, 196 k-points, cell with vacuum): 20 s on 16 vCPUs (AMD EPYC).", "r²SCAN relaxation in a fixed cell (16 atoms, 121 k-points, cell with vacuum, 6 steps): 31 s on 16 vCPUs (AMD EPYC).", "r²SCAN single point (16 atoms, 170 k-points, cell with vacuum): 60 s on 16 vCPUs (Intel Xeon).", "r²SCAN single point (4 atoms, 3,060 k-points): 61 s on 4 vCPUs (Intel Xeon).", "Together these used 1.9 vCPU-hours and 5 s of an H100.", "These runs were for 4 cuts of its faces together."]}}